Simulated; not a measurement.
{"formula": "Cr3Rh4Ga", "space_group": "I4/mmm", "property": "magnetic ground state among collinear orders", "method": {"name": "r²SCAN", "program": "dft", "known_error": "On metals of V to Ni other than oxides and halides in our tests, it told rightly whether a magnet has a net moment or is an antiferromagnet in 82 of 96, made strong magnets' net moments 14% too large on average, and gave moments to 13 of 22 that have no magnetic order. Its competing phases and elements may have used any of our builds. Put on one zero, their energies agreed within 0.13 meV per atom in nine of ten, but about one magnetic run in fifty ended in another state."}, "notes": ["The moments are spins alone, and a site's is that within a sphere whose radius is about 0.4 of its atom's shortest bond.", "A label such as Cr1 counts that element's sites, in the structure's order.", "r²SCAN puts the magnetic metals Cr, Fe and Co too low in energy beside many of their compounds, so one that has been made can seem unstable, most of all where that element is among its competing phases.", "Plain r²SCAN's moments in the antiferromagnetic metals that we tested were about right where the measured ones are large, but 1 to 2 μB too high where those are about 2 μB or less. Plain r²SCAN also gives moments, small or large, to many metals that have no magnetic order.", "r²SCAN's large moments on Cr made several metals' volumes over 5% too large in our tests."], "caution": "Some of these results are doubtful; see the notes after them.", "structure": {"cell": {"a": 3.93, "c": 14.105}, "sites": [["Cr", "2a", 0, 0, 0], ["Cr", "4e", 0, 0, 0.2521], ["Rh", "8g", 0, 0.5, 0.1235], ["Ga", "2b", 0, 0, 0.5]], "relaxed_in": "r²SCAN", "starting_structure": "a calculated one from the Alexandria database"}, "values": {"magnetic_order": "antiferromagnetic", "kind_of_order_is_decided_in_this_method": true, "net_moment_μB_per_formula_unit": 0.0, "site_moments_μB": {"Cr1": [2.92, -2.92], "Cr2": [2.79, -2.79], "Rh": [0.04, -0.04], "Ga": [0.04, -0.04]}, "list_of_orders": [{"order": "the ground state's order (spins opposed in all of the Cr2–Cr2 pairs at 2.78 Å and none of the Cr1–Cr2 pairs at 3.56 Å)", "energy_meV_per_magnetic_atom": -201}, {"order": "spins opposed in all of the Cr2–Cr2 pairs at 2.78 Å and half of the Cr1–Cr2 pairs at 3.56 Å", "energy_meV_per_magnetic_atom": -182}, {"order": "spins opposed in all of the Cr2–Cr2 pairs at 2.78 Å and all of the Cr1–Cr2 pairs at 3.56 Å", "energy_meV_per_magnetic_atom": -104}, {"order": "parallel spins", "energy_meV_per_magnetic_atom": 0}]}, "ground_state": {"method": "r²SCAN", "program": "dft", "energy_above_hull_meV_per_atom": 29}, "notes_on_the_results": {"notes": ["By their coarse meshes of k-points, the list's energies can be several meV off.", "Spins are opposed in all of the Cr2–Cr2 pairs at 2.78 Å and in none of the Cr1–Cr2 pairs at 3.56 Å. The spins form alternating (100) layers, 2.0 Å apart.", "This is the lowest state found from 15 collinear starts. The list's distances and energies, per Cr, are from rougher runs with fewer k-points, on one structure close to the final one. With the two compared states relaxed and with the full k-points, this state lies 129 meV per Cr below parallel spins. The list leaves out further states, from −30 up."]}}